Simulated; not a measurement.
{"formula": "RbNaAlF6", "space_group": "P312", "property": "magnetic ground state among collinear orders", "method": {"name": "r²SCAN", "program": "dft", "known_error": "On oxides and halides that come out as metals without a U in our tests, it told rightly whether a magnet has a net moment or is an antiferromagnet in 25 of 44, and gave moments to 32 of 38 that have no magnetic order. Its competing phases and elements may have used any of our builds. Put on one zero, their energies agreed within 0.13 meV per atom in nine of ten, but about one magnetic run in fifty ended in another state."}, "notes": ["The moments are spins alone, and a site's is that within a sphere whose radius is about 0.4 of its atom's shortest bond.", "r²SCAN can give a metal moments that are too large, or that the real one lacks, and can choose the wrong order."], "caution": "Some of these results are doubtful; see the notes after them.", "structure": {"cell": {"a": 5.603, "c": 5.688}, "sites": [["Rb", "1a", 0, 0, 0], ["Na", "1d", "1/3", "2/3", 0.5], ["Al", "1f", "2/3", "1/3", 0.5], ["F", "6l", 0.4104, 0.0631, 0.6804]], "relaxed_in": "r²SCAN", "starting_structure": "a calculated one from the Alexandria database"}, "values": {"magnetic_order": "ferromagnetic", "kind_of_order_is_decided_in_this_method": false, "net_moment_μB_per_formula_unit": 1.0, "magnetisation_T": 0.075, "site_moments_μB": {"F": 0.16}, "spin_polarisation_at_fermi_level_percent": -100, "whole_band_gap_of_the_insulating_spin_eV": 8.16, "list_of_orders": [{"order": "parallel spins", "energy_meV_per_magnetic_atom": -2.8}, {"order": "spins opposed in 2/3 of the F–F pairs at 3.35 Å and all at 3.88 Å", "energy_meV_per_magnetic_atom": -2.5}, {"order": "spins opposed in none of the F–F pairs at 3.35 Å and all at 3.88 Å", "energy_meV_per_magnetic_atom": 0.6}, {"order": "spins opposed in 2/3 of the F–F pairs at 3.35 Å and none at 3.88 Å", "energy_meV_per_magnetic_atom": 0.6}]}, "ground_state": {"method": "r²SCAN", "program": "dft", "energy_above_hull_meV_per_atom": 125}, "notes_on_the_results": {"notes": ["By their coarse meshes of k-points, the list's energies can be several meV off.", "The polarisation is averaged over about 0.1 eV, and is negative since it favours the minority spin.", "The magnetic order is undecided, since the lowest states are too close to rank with confidence. One of them has opposed spins and no net moment, and the values are for another.", "No state is clearly lower than this one, of those found from 17 collinear starts. The list's distances and energies, per F, are from rougher runs with fewer k-points, on the structure relaxed from parallel spins. With the full k-points, and relaxed only where that promised a gain, the best other state lies 0.9 meV per F higher. The list leaves out the state without moments, which lies at +22.", "It is a half-metal, with its gap in the majority spin. The crystal's carriers and moments are those of holes in its anions' p bands. A functional without exact exchange spreads such holes too far, and so can a hybrid on the same symmetric structure. A real crystal would probably trap them, on single anions or in bonds between two, and not be a magnetic metal."]}}